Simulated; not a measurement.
{"formula": "Ag5PdF8", "space_group": "I-4", "property": "band gap", "method": {"name": "HSE06, without phonons or spin–orbit coupling", "program": "dft", "known_error": "We have no test on such magnets, and in our tests on 44 magnetic insulators of 3d metals HSE06 missed the measured gap by 0.7 eV on average."}, "notes": ["The least direct gap is taken within one spin.", "HSE06's band edges were sought on its k-mesh, at points where the ground state's bands lie at or near their edges, and where its own levels pointed to a narrower gap. So a place that symmetry doesn't fix is usually taken from those bands, and is only rough.", "Coordinates of k are in the reciprocal axes of the conventional cell.", "The remaining notes are on the crystal's structure and ground state.", "r²SCAN can choose the wrong magnetic order, or give one to a crystal that really has none."], "structure": {"cell": {"a": 6.834, "c": 7.998}, "sites": [["Ag", "2a", 0, 0, 0], ["Ag", "8g", 0.0883, 0.2456, 0.6085], ["Pd", "2c", 0, 0.5, 0.25], ["F", "8g", 0.0433, 0.2127, 0.266], ["F", "8g", 0.0812, 0.3007, 0.9291]], "relaxed_in": "r²SCAN", "starting_structure": "a calculated one from the Alexandria database"}, "values": {"band_gap_eV": 1.06, "gap_type": "indirect", "valence_top_at": "zone-boundary point k = (0.5, 0.5, 0)", "conduction_bottom_at": "zone-boundary point k = (0, 0, 1)", "least_direct_gap_eV": 1.2, "least_direct_gap_at": "near k = (0, 0, 0.57)", "sizes_of_the_largest_moments_within_atomic_spheres_μB": {"Ag": 0.57}}, "ground_state": {"method": "r²SCAN", "program": "dft", "energy_above_hull_meV_per_atom": 37, "band_gap_eV": 0.16, "magnetic_order": "ferromagnetic"}, "notes_on_the_results": {"notes": ["Both edges belong to the minority spin."]}, "run_times": {"this_property": ["HSE06 single point with band energies, 2 runs (14 atoms, 45 k-points, spin-polarised): 59 s (bands at 6 k-points) and 63 s (bands at 14 k-points) on 16 vCPUs (AMD EPYC)."]}}